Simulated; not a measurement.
{"formula": "Ti3Ta4W2", "space_group": "P-1", "property": "relaxed structure and formation energy", "method": {"name": "r²SCAN", "program": "dft", "known_error": "On alloys and other crystals with few anions or none in our tests, it missed measured formation enthalpies by 0.05 eV per atom and volumes by 1.5% on average. Its competing phases and elements may have used any of our builds. Put on one zero, their energies agreed within 0.13 meV per atom in nine of ten, but about one magnetic run in fifty ended in another state."}, "notes": ["A learned potential took the relaxation's first steps, and DFT finished it. No distortion of lower symmetry was looked for, except any that an order of spins or orbitals brings, so the crystal may be unstable against one.", "The values with spin–orbit coupling rest on a further run, with no atom moved and the spins started along c. All the others leave it out.", "The hull is built from a list of measured and predicted phases of these elements, in the same method. Most of those were relaxed by a learned potential and then loosely by DFT, which in a few left the potential's cell as it was.", "In our tests the cohesive energies of 22 transition metals missed by 0.4 eV per atom on average, and a compound carries its elements' errors in proportion.", "The states at the Fermi level are averaged over about 0.1 eV.", "A label such as Ti1 counts that element's sites, in the structure's order.", "The formation energy is relative to ω-Ti (lower in r²SCAN than its usual form), bcc Ta and bcc W.", "Our list of phases has no other structure of this formula, so none was compared.", "r²SCAN can give a metal moments that are too large, or that the real one lacks, and can choose the wrong order."], "caution": "Some of these results are doubtful; see the notes after them.", "structure": {"cell": {"a": 5.64, "b": 7.073, "c": 8.427, "alpha": 97.74, "beta": 109.63, "gamma": 97.24}, "sites": [["Ti", "2i", 0.0749, 0.3358, 0.0515], ["Ti", "2i", 0.0929, 0.3196, 0.7287], ["Ti", "2i", 0.2543, 0.99, 0.5152], ["Ta", "2i", 0.0819, 0.3343, 0.3904], ["Ta", "2i", 0.2567, 0.0044, 0.1691], ["Ta", "2i", 0.4162, 0.6608, 0.286], ["Ta", "2i", 0.4222, 0.6748, 0.944], ["W", "2i", 0.2428, 0.9966, 0.8353], ["W", "2i", 0.4166, 0.6643, 0.6126]], "relaxed_in": "r²SCAN", "before_relaxation": {"source": "a calculated one from the Alexandria database", "space_group": "P-1", "cell": {"a": 5.63, "b": 7.123, "c": 8.451, "alpha": 98.24, "beta": 109.4, "gamma": 97.43}, "sites": [["Ti", "2i", 0.0759, 0.3357, 0.0541], ["Ti", "2i", 0.0906, 0.3233, 0.7275], ["Ti", "2i", 0.2537, 0.9918, 0.5142], ["Ta", "2i", 0.0824, 0.3331, 0.3914], ["Ta", "2i", 0.2555, 0.0032, 0.1695], ["Ta", "2i", 0.4143, 0.6621, 0.2844], ["Ta", "2i", 0.4216, 0.6725, 0.9444], ["W", "2i", 0.2425, 0.9986, 0.8353], ["W", "2i", 0.4172, 0.6654, 0.6129]]}}, "values": {"formation_energy_eV_per_atom": -0.004, "energy_above_hull_meV_per_atom": 48, "cohesive_energy_eV_per_atom": 6.87, "band_gap_eV": 0.0, "states_at_fermi_level_per_eV_per_atom": 1.1, "unenhanced_sommerfeld_coefficient_mJ_per_K2_per_mol_of_atoms": 2.6, "density_g_per_cm3": 13.3, "volume_Å3_per_atom": 17.13, "magnetic_order": "ferromagnetic", "kind_of_order_is_decided_in_this_method": false, "net_moment_μB_per_formula_unit": 1.72, "formation_energy_with_spin_orbit_eV_per_atom": -0.004, "band_gap_with_spin_orbit_eV": 0.0, "states_at_fermi_level_with_spin_orbit_per_eV_per_atom": 1.11, "dimensions_of_bonding": 3, "is_polar": false, "nearest_neighbours_Å": {"Ti–W": 2.7, "Ti–Ti": 2.72, "Ta–W": 2.73}, "neighbours": {"Ti1": "3 Ti (1 at 2.72, 1 at 2.74 and 1 at 3.29 Å), 8 Ta (6 at 2.81 to 2.84 and 2 at 3.24 to 3.32 Å) and 3 W (1 at 3.22, 1 at 3.24 and 1 at 3.28 Å)", "Ti2": "3 W (1 at 2.70, 1 at 3.31 and 1 at 3.34 Å), 4 Ti (2 at 2.74 to 2.80 and 2 at 3.16 to 3.29 Å) and 7 Ta at 2.80 to 3.23 Å", "Ti3": "4 W (2 at 2.71, 1 at 3.34 and 1 at 3.39 Å), 4 Ti at 2.80 to 3.16 Å and 6 Ta at 2.83 to 3.24 Å", "Ta1 and Ta2": "4 W at 2.78 to 2.84 Å, 5 Ti at 2.84 to 3.23 Å and 5 Ta at 2.88 to 3.30 Å", "Ta3": "3 W (1 at 2.73, 1 at 2.75 and 1 at 3.38 Å), 6 Ti (4 at 2.80 to 2.85 and 2 at 3.24 Å) and 5 Ta at 2.88 to 3.27 Å", "Ta4": "3 W (1 at 2.75, 1 at 2.77 and 1 at 2.79 Å), 5 Ti at 2.81 to 3.32 Å and 6 Ta at 2.90 to 3.27 Å", "W1": "5 Ti (2 at 2.70 to 2.71 and 3 at 3.22 to 3.34 Å), 7 Ta (6 at 2.75 to 2.84 and 1 at 3.38 Å) and 2 W at 3.26 Å", "W2": "5 Ti (1 at 2.71 and 4 at 3.28 to 3.39 Å), 7 Ta at 2.73 to 2.84 Å and 2 W at 3.23 and 3.26 Å"}, "lowest_mixture_of_other_formulas": [{"formula": "Ta2W", "space_group": "I4/mmm", "share_of_atoms": 0.667, "formation_energy_eV_per_atom": -0.079, "structure_is_from": "Alexandria"}, {"formula": "Ti", "share_of_atoms": 0.333}], "energy_above_that_mixture_meV_per_atom": 48}, "notes_on_the_results": {"notes": ["The magnetic order is undecided, since the lowest states are too close to rank with confidence."]}, "run_times": {"relaxation_and_ground_state": ["The learned potential PET-MAD, first guess at the structure, which DFT may not use (18 atoms): 10 s on 4 vCPUs (Intel Xeon).", "r²SCAN single point, 27 runs: from 9 s (18 atoms, 120 k-points, light settings) to 23 min (72 atoms, 96 k-points, spin-polarised) on 16 vCPUs, summing to 60 min.", "r²SCAN relaxation, 6 runs (spin-polarised): from 58 s (18 atoms, 144 k-points, 6 steps) to 9.9 min (72 atoms, 36 k-points, 6 steps) on 16 vCPUs, summing to 27 min.", "r²SCAN single point (36 atoms, 72 k-points, spin-polarised, light settings): 2.6 min on 16 vCPUs (AMD EPYC).", "r²SCAN single point with band energies (18 atoms, 384 k-points, bands at 413 k-points, spin-polarised): 5.7 min on 16 vCPUs (Intel Xeon).", "r²SCAN single point with density of states (18 atoms, 75 k-points, 600-point k-mesh for the density of states, spin-polarised): 76 s on 16 vCPUs (Intel Xeon).", "r²SCAN+SOC single point with density of states (18 atoms, 75 k-points, 600-point k-mesh for the density of states): 4.7 min on 16 vCPUs (Intel Xeon).", "Together these used 27 vCPU-hours."]}}